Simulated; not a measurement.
{"formula": "Ce(CN2)Br", "space_group": "P2_1/m", "property": "magnetic ground state among collinear orders", "method": {"name": "r²SCAN", "program": "dft", "known_error": "On compounds of Ce, Yb and the actinides in our tests, it told rightly whether a magnet has a net moment or is an antiferromagnet in 29 of 41, and gave moments to 30 of 43 that have no magnetic order. Its competing phases and elements may have used any of our builds. Put on one zero, their energies agreed within 0.13 meV per atom in nine of ten, but about one magnetic run in fifty ended in another state."}, "notes": ["The moments are spins alone, and a site's is that within a sphere whose radius is about 0.4 of its atom's shortest bond.", "r²SCAN leaves the 4f electron of trivalent Ce at the Fermi level, which can make an insulator a metal. A partly filled 4f shell has several states in r²SCAN, and a calculation can end in one that is up to 0.1 eV per atom above the lowest.", "The moment on Ce is the spin alone, without the orbital moment, which opposes the spin and is usually larger."], "caution": "Some of these results are doubtful; see the notes after them.", "values": {"magnetic_order": "antiferromagnetic", "kind_of_order_is_decided_in_this_method": false, "net_moment_μB_per_formula_unit": 0.0, "site_moments_μB": {"Ce": [0.97, -0.97]}, "list_of_orders": [{"order": "the ground state's order (spins opposed in all of the Ce–Ce pairs at 4.00 Å, half at 4.20 Å, half at 5.36 Å, none at 5.41 Å and half at 5.44 Å)", "energy_meV_per_magnetic_atom": -152}, {"order": "spins opposed in all of the Ce–Ce pairs at 4.00 Å, half at 4.20 Å, half at 5.36 Å, all at 5.41 Å and half at 5.44 Å", "energy_meV_per_magnetic_atom": -152}, {"order": "spins opposed in none of the Ce–Ce pairs at 4.00 Å, all at 4.20 Å, all at 5.36 Å, none at 5.41 Å and all at 5.44 Å", "energy_meV_per_magnetic_atom": -150}, {"order": "spins opposed in none of the Ce–Ce pairs at 4.00 Å, none at 4.20 Å, none at 5.36 Å, all at 5.41 Å and all at 5.44 Å", "energy_meV_per_magnetic_atom": -146}, {"order": "parallel spins", "energy_meV_per_magnetic_atom": 0}]}, "structure": {"cell": {"a": 5.377, "b": 4.032, "c": 7.785, "beta": 99.66}, "sites": [["Ce", "2e", 0.172, 0.25, 0.2242], ["C", "2e", 0.3502, 0.25, 0.8633], ["N", "2e", 0.1267, 0.25, 0.8851], ["N", "2e", 0.5701, 0.25, 0.8461], ["Br", "2e", 0.7405, 0.25, 0.4532]], "relaxed_in": "r²SCAN", "starting_structure": "a calculated one from the Open Quantum Materials Database"}, "ground_state": {"method": "r²SCAN", "program": "dft", "energy_above_hull_meV_per_atom": 0}, "notes_on_the_results": {"notes": ["By their coarse meshes of k-points, the list's energies can be several meV off.", "The magnetic order is undecided, since the states that were compared may fill their orbitals differently. The values are for the one that ends lowest. Spins are opposed in all of the Ce–Ce pairs at 4.03 Å and in half at 4.18 Å. The spins form (010) layers 2.0 Å apart, two up and two down.", "This is the lowest state found from 11 collinear starts. The list's distances and energies, per Ce, are from rougher runs with fewer k-points, on the structure relaxed from parallel spins. With the two compared states relaxed and with the full k-points, this state lies 155 meV per Ce below parallel spins. The list leaves out further states, from +0.2 up.", "In our runs on such 4f spins, the parallel order and the best opposed one mostly lie within a few meV, so a difference this large probably comes from another filling of the 4f orbitals. So the order is in doubt.", "Beside the open 4f shell of trivalent Ce, the gap in r²SCAN usually opens at the 4f levels, and one of this size was typically a third of HSE06's in our tests."]}}